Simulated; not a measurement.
{"formula": "Na8CeSi6O18", "space_group": "R-3m", "property": "lattice thermal conductivity", "of": {"temperature_K": 300}, "method": {"name": "harmonic phonons by finite displacements in r²SCAN", "program": "Our DFT code for the forces and phonopy 4.13 for the interpolation, with our own scripts for the force constants and sums", "known_error": "In our tests of r²SCAN, 11 of 136 crystals with a measured structure had an imaginary mode, and in 7 crystals whose lowest mode was at 20i to 73i cm⁻¹, VASP's lay within 9 cm⁻¹ of it."}, "notes": ["Wavevectors q are in the reciprocal axes of the conventional cell.", "The remaining notes are on the crystal's structure and ground state.", "The gap in r²SCAN is typically 20 to 30% too narrow, by our tests."], "caution": "Some of these results are doubtful; see the notes after them.", "values": {"conductivity_W_per_m_K": null}, "structure": {"cell": {"a": 10.471, "c": 13.319}, "sites": [["Na", "6c", 0, 0, 0.2512], ["Na", "9d", 0.5, 0, 0.5], ["Na", "9e", 0.5, 0, 0], ["Ce", "3a", 0, 0, 0], ["Si", "18h", 0.1497, 0.8503, 0.5666], ["O", "18g", 0.2511, 0, 0.5], ["O", "18h", 0.0943, 0.9057, 0.1075], ["O", "18h", 0.1141, 0.8859, 0.675]], "relaxed_in": "r²SCAN", "starting_structure": "a measured one from the Crystallography Open Database"}, "ground_state": {"method": "r²SCAN", "program": "our DFT code", "energy_above_hull_meV_per_atom": 12, "magnetic_order": "none"}, "notes_on_the_results": {"notes": ["No conductivity was calculated, since the Boltzmann equation needs every phonon to be real.", "There are imaginary modes at 4 of the 4 wavevectors that were calculated. The lowest calculated mode is 117i cm⁻¹ at q = (0, 0, 3/2). It has 98% of its kinetic energy on O. O moves furthest. So the crystal would distort at 0 K, unless zero-point motion prevents it. Heat can make such a structure stable, which harmonic phonons can't show."]}, "run_times": {"this_property": ["Our DFT code, r²SCAN single point (33 atoms, 4×4×4 k-mesh): 27 s on 4 vCPUs (AMD EPYC).", "Our DFT code, r²SCAN single point, 95 runs: from 16 s (33 atoms, 4×4×4 k-mesh) to 53 s (66 atoms, 32 k-points) on 16 vCPUs, summing to 51 min.", "Our DFT code, r²SCAN DFPT permittivity and Born charges with their ground state (33 atoms, 50 k-points, 72-point k-mesh for the field's response in a reduced basis): 4.4 min on 16 vCPUs (AMD EPYC).", "phonopy, phonon spectrum and thermal properties from given force constants (33 atoms): 7 s on 4 vCPUs (AMD EPYC).", "phonopy, phonon density of states from given force constants (33 atoms): 3 s on 4 vCPUs (AMD EPYC).", "Together these used 15 vCPU-hours."]}}